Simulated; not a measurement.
{"formula": "CaLa2MgIr", "space_group": "P4/mmm", "property": "orbital make-up of the electronic states", "method": {"name": "r²SCAN, with Löwdin's projections of the states", "program": "our DFT code", "known_error": "In our tests on 61 crystals, our DFT code and VASP agreed within 0.05 eV on a centre and 1 point on a share nine times in ten, but another choice of orbitals often changes a share by 10 to 60% of itself, and typically moves a centre by 0.1 eV, or by 0.3 for an early metal's d and 0.7 for a metal's p."}, "notes": ["Our DFT code projects the states on free atoms' orbitals, made orthogonal by Löwdin's method, and our own script averages over energy, so counts and shares are approximate.", "A shell's centre is the mean energy of the middle 80% of its filled states, over all its element's atoms, and its marks are the means around their 10% and 90% points. Its count includes its share of the bonds, so a formally empty shell has one too.", "Energies are from the Fermi level, and states are counted down to −12 eV, or −17 for La 5d. A shell may have gaps between its marks, so its centre is a mean and needn't be a level. Weight in a distant band can pull a mark far out, and the centre too.", "Densities of states are of both spins, and are converged to about 5%, except beside narrow peaks and in dips. Those at the Fermi level are averaged over about 0.1 eV, so beside a steep edge they take in its tail.", "The rest of the states lies in shells that aren't named, such as most elements' outer s, or in no orbital, as between the atoms. Most metals' empty p shells aren't projected on, so their neighbours' counts and shares take in part of that weight.", "The empty d shell of Ca is projected on for the shares, and not for the counts.", "The d shells of Ca and La are wide enough to take in part of the neighbours' states, so their weight in the filled states and at the Fermi level can be too high.", "The f shell of La is empty in the free atom, so its count is mixed in from other states, and its weight in the filled states and at the Fermi level depends much on the projection.", "These states are calculated without spin–orbit coupling, which would split Ir 5d."], "structure": {"cell": {"a": 5.576, "c": 5.354}, "sites": [["Ca", "1a", 0, 0, 0], ["La", "2e", 0, 0.5, 0.5], ["Mg", "1c", 0.5, 0.5, 0], ["Ir", "1d", 0.5, 0.5, 0.5]], "relaxed_in": "r²SCAN", "starting_structure": "a calculated one from the Alexandria database"}, "values": {"filled_shells": {"La 5d": {"electrons_per_atom": 2.4, "centre_eV": -1.9, "lower_mark_eV": -3.6, "upper_mark_eV": -0.4}, "La 4f": {"electrons_per_atom": 0.2, "centre_eV": -1.97, "lower_mark_eV": -3.2, "upper_mark_eV": -0.3}, "Ir 5d": {"electrons_per_atom": 8.1, "centre_eV": -2.98, "lower_mark_eV": -3.6, "upper_mark_eV": -1.9}}, "states_at_the_fermi_level_per_eV_per_atom": 0.55, "mean_states_per_eV_per_atom_in_ranges_from_the_fermi_level": {"−1.5 to 0 eV": 0.65, "−0.3 to 0 eV": 0.47, "0 to 0.3 eV": 0.85, "0 to 1.5 eV": 1.27}, "shares_at_the_fermi_level_percent": {"La 5d": 51, "Ca 3d": 16, "Ir 5d": 5, "La 4f": 5, "the rest": 24}, "states_at_the_fermi_level_per_eV_per_atom_of_its_element": {"Ca 3d": 0.43, "La 5d": 0.7, "La 4f": 0.062, "Ir 5d": 0.13}}, "ground_state": {"method": "r²SCAN", "program": "our DFT code", "energy_above_hull_meV_per_atom": 90, "magnetic_order": "none"}, "notes_on_the_results": {"notes": ["Within 1.5 eV of the Fermi level the density of states, per eV and atom and averaged over about 0.1 eV, is highest (1.87) at +1.40 eV. Within 1.5 eV of the Fermi level it is lowest (0.45) at −0.10 eV."]}, "run_times": {"this_property": ["Our DFT code, r²SCAN single point with density of states, 2 runs (5 atoms, 7×7×7 k-mesh, 12×12×12 k-mesh for the density of states): 33 to 34 s each on 4 vCPUs (AMD EPYC).", "Of these, the runs added for the analysis of the shells (methods run: r²SCAN) used 2.3 vCPU-minutes.", "Of these, the runs added for the analysis of the Fermi level (methods run: r²SCAN) used 2.2 vCPU-minutes.", "A calculation may also rest on runs that weren't added for it."]}}